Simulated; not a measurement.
{"formula": "Ca3MgIn2", "space_group": "Cmmm", "property": "plasma frequency and Fermi velocity", "method": {"name": "r²SCAN", "program": "The DFT code and BoltzTraP2 26.3.1", "known_error": "In our tests on 28 metals, its plasma frequencies missed the measured ones by 13% in the median and were mostly too high, most of all in the magnets Fe and FeSn, at 1.7 and 2.6 times the measured."}, "notes": ["BoltzTraP2 interpolated the bands from 489 irreducible k-points. The sums over the Fermi surface are at 300 K, without spin–orbit coupling. The plasma frequency is Drude's, unscreened. All electrons are taken to have one mean free path λ, which isn't calculated. Correlations that make electrons heavier are left out."], "values": {"plasma_frequency_eV": 5.27, "rms_fermi_velocity_1e5_m_per_s": 7.63, "resistivity_times_mean_free_path_1e-16_ohm_m2": 13.9, "lowest_plasma_frequency_eV": 5.24, "highest_plasma_frequency_eV": 5.35, "resistivity_times_mean_free_path_along_best_axis_1e-16_ohm_m2": 13.6, "resistivity_times_mean_free_path_along_worst_axis_1e-16_ohm_m2": 14.2}, "structure": {"cell": {"a": 5.454, "b": 16.427, "c": 3.881}, "sites": [["Ca", "2a", 0, 0, 0], ["Ca", "4i", 0, 0.3272, 0], ["Mg", "2c", 0.5, 0, 0.5], ["In", "4j", 0, 0.159, 0.5]], "relaxed_in": "r²SCAN", "starting_structure": "a calculated one from the Alexandria database"}, "ground_state": {"method": "r²SCAN", "program": "dft", "energy_above_hull_meV_per_atom": 14, "magnetic_order": "none"}, "notes_on_the_results": {"notes": ["The plasma frequency is 5.35 eV along c, 5.24 along b and 5.24 along a, with a root mean square of 5.27. On their own k-mesh, these sums have 0.53 states per eV and atom at the Fermi level.", "The resistivity times λ is 13.6 × 10⁻¹⁶ Ω m² along c, 13.9 along a and 14.2 along b, with a harmonic mean of 13.9."]}, "run_times": {"this_property": ["r²SCAN single point with band energies (6 atoms, 240 k-points, bands at 79 k-points): 16 s on 4 vCPUs (AMD EPYC).", "r²SCAN single point with band energies, 4 runs (6 atoms, 240 k-points): from 10 s (bands at 489 k-points) to 20 s (bands at 320 k-points) on 16 vCPUs (AMD EPYC), summing to 59 s.", "BoltzTraP2, band interpolation and Boltzmann transport, 3 runs (6 atoms, 4 bands): from 10 s (489 irreducible k-points) to 11 s (204 irreducible k-points) on 4 vCPUs (AMD EPYC), summing to 32 s.", "Together these used 19 vCPU-minutes."]}}